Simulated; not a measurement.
{"material": "amorphous Hf₀.₉Sc₀.₁O₁.₉₅ on GaP", "family": "amorphous insulators on silicon, germanium and other cubic channels", "design": {"channel": "GaP", "host": "Hf", "guest": "Sc", "share": 0.1, "nitrogen": 0}, "what": "one cell of amorphous Hf₀.₉Sc₀.₁O₁.₉₅", "formula": "Hf32Sc4O70", "method": "Quenched from the melt with the learned potential PET-MAD, which also gave the vibrations, and relaxed with its cell in r²SCAN (our DFT code). The gap with vibrations is from one snapshot, so its difference from the gap at rest is noisy. A gap is at Γ. It passes over one filled level for every 20 anions, and up to as many empty ones that are spread over fewer than ten atoms. The optical permittivity is from r²SCAN in VASP.", "check_against_measurements": {"summary": "This method failed its check, against internal photoemission from one group on 12 channels and photoemission from seven groups on silicon. Between channels, a change in the insulator's conduction edge over the channel's valence edge was 0.68 eV off (root mean square), where 0.5 was allowed and predicting no change gives 0.70. A change of insulator was 0.69 eV off for electrons, against 0.64, and 0.87 for holes, against 0.92. Without silica, both were about twice as far off as predicting no change. Against internal photoemission, the conduction edges of insulators other than silica lay 0.5 eV too low on silicon, on average, and 0.5 eV too high on germanium. Barriers for holes were 0.7 eV too high on average, and Al₂O₃'s and HfO₂'s on silicon 0.9 to 2.3 eV too high. Nine of the alloy channels weren't compared, SiGe among them. The channel's gap, which the barrier for electrons subtracts, is unchecked, as are the density, the permittivity and the bonds.", "properties": {}}, "caveats": ["By our own rule, a cell is partly crystallised if its cations' strongest Bragg peak is over half a perfect crystal's. Glassy ones have 0.15 to 0.4 of it, and some lie between.", "The hybrid's gaps of these glasses can miss those of real films by about 2 eV either way. Silica's is 9.9 eV against a measured 8.9 (Afanas'ev and Stesmans, 2000)."], "quench_ps": 14.4, "partly_crystallised": false, "density_g_cm3": 8.565, "optical_permittivity_zz": 4.099, "gap_ev": {"r2scan": 4.57, "hse06": 5.692, "dielectric_dependent_pbe0": 6.397, "dielectric_dependent_pbe0_with_vibrations": 6.291}, "cations": {"Hf": {"anions_around": 6.562, "median_bond_angstrom": 2.115}, "Sc": {"anions_around": 6.5, "median_bond_angstrom": 2.123}}, "largest_force_left_ev_angstrom": 0.028, "structure_from_learned_potential": {"lattice_angstrom": [[11.066, 0.0, 0.0], [0.0, 11.066, 0.0], [0.0, 0.0, 11.066]], "sites_fractional": [["Hf", 0.9632, 0.8729, 0.1376], ["O", 0.5707, 0.6318, 0.3331], ["O", 0.0201, 0.0087, 0.3837], ["Hf", 0.863, 0.1121, 0.3722], ["O", 0.671, 0.1199, 0.4136], ["O", 0.7535, 0.3017, 0.7065], ["O", 0.91, 0.8743, 0.724], ["Sc", 0.7396, 0.2337, 0.0647], ["O", 0.5414, 0.0694, 0.8932], ["O", 0.7334, 0.8332, 0.0256], ["O", 0.8235, 0.9502, 0.2463], ["O", 0.0565, 0.144, 0.568], ["O", 0.4696, 0.9417, 0.7085], ["O", 0.5762, 0.1223, 0.164], ["Hf", 0.6227, 0.0285, 0.5669], ["Hf", 0.9969, 0.5166, 0.0206], ["Sc", 0.1209, 0.6665, 0.2292], ["O", 0.3859, 0.7808, 0.2803], ["Hf", 0.7401, 0.4621, 0.7899], ["Hf", 0.5931, 0.2117, 0.7972], ["O", 0.4765, 0.6226, 0.5299], ["Hf", 0.5341, 0.4392, 0.0042], ["Hf", 0.6145, 0.2725, 0.3141], ["O", 0.905, 0.8131, 0.4983], ["O", 0.9386, 0.633, 0.6479], ["O", 0.5278, 0.1754, 0.6262], ["O", 0.5518, 0.3612, 0.4659], ["Hf", 0.054, 0.3315, 0.4973], ["O", 0.6959, 0.5736, 0.6552], ["O", 0.9725, 0.4677, 0.3972], ["O", 0.1329, 0.8442, 0.1936], ["O", 0.4492, 0.2786, 0.9626], ["Hf", 0.1638, 0.1679, 0.7222], ["Hf", 0.4954, 0.7907, 0.4284], ["O", 0.6859, 0.3254, 0.9223], ["Sc", 0.7775, 0.7915, 0.3552], ["O", 0.663, 0.839, 0.532], ["O", 0.9106, 0.5031, 0.8499], ["O", 0.2341, 0.8533, 0.9556], ["Hf", 0.979, 0.6352, 0.4664], ["Hf", 0.1336, 0.1074, 0.2564], ["O", 0.6112, 0.3491, 0.1453], ["Hf", 0.593, 0.7306, 0.951], ["Hf", 0.7988, 0.9412, 0.8723], ["Hf", 0.3316, 0.9537, 0.6028], ["Sc", 0.2414, 0.3915, 0.2463], ["O", 0.3425, 0.0426, 0.042], ["Hf", 0.2677, 0.6672, 0.9143], ["O", 0.5, 0.8739, 0.0575], ["O", 0.115, 0.5082, 0.5619], ["Hf", 0.3064, 0.8846, 0.1475], ["Hf", 0.4243, 0.6068, 0.2176], ["Hf", 0.6297, 0.529, 0.475], ["O", 0.2651, 0.5848, 0.7213], ["Hf", 0.0006, 0.9529, 0.5586], ["O", 0.0066, 0.2417, 0.3149], ["O", 0.0261, 0.3292, 0.6873], ["O", 0.617, 0.8619, 0.2925], ["O", 0.3911, 0.4355, 0.1479], ["O", 0.9599, 0.8991, 0.9539], ["O", 0.7907, 0.2196, 0.2416], ["O", 0.2903, 0.1355, 0.5842], ["O", 0.2527, 0.0199, 0.795], ["O", 0.874, 0.3908, 0.0861], ["O", 0.73, 0.4244, 0.3417], ["O", 0.7649, 0.063, 0.0108], ["O", 0.2794, 0.6721, 0.1053], ["O", 0.3921, 0.5279, 0.9164], ["O", 0.3317, 0.7882, 0.5252], ["Hf", 0.0677, 0.5405, 0.7417], ["O", 0.7316, 0.0749, 0.7448], ["O", 0.6982, 0.7996, 0.7996], ["O", 0.0286, 0.0443, 0.135], ["O", 0.3052, 0.5371, 0.3474], ["O", 0.0866, 0.4791, 0.1827], ["O", 0.5378, 0.3914, 0.7656], ["O", 0.782, 0.6375, 0.4604], ["O", 0.9341, 0.7203, 0.2837], ["O", 0.4293, 0.2434, 0.3109], ["O", 0.227, 0.235, 0.1576], ["O", 0.0057, 0.0825, 0.782], ["O", 0.4302, 0.7611, 0.8696], ["O", 0.1068, 0.7157, 0.8149], ["O", 0.1417, 0.6872, 0.4154], ["Hf", 0.4044, 0.194, 0.1158], ["Hf", 0.7852, 0.7437, 0.6414], ["O", 0.1482, 0.8986, 0.6404], ["O", 0.2148, 0.2984, 0.4119], ["O", 0.654, 0.5619, 0.9104], ["O", 0.2866, 0.0162, 0.2679], ["Hf", 0.8878, 0.3795, 0.2644], ["O", 0.5448, 0.6174, 0.0868], ["Hf", 0.3627, 0.4296, 0.7655], ["Hf", 0.388, 0.2667, 0.4925], ["Hf", 0.8827, 0.1858, 0.6657], ["Hf", 0.0949, 0.8953, 0.8286], ["O", 0.0016, 0.6838, 0.0702], ["O", 0.875, 0.2617, 0.4937], ["O", 0.1424, 0.5103, 0.9155], ["O", 0.2516, 0.2982, 0.7978], ["Hf", 0.408, 0.9522, 0.8882], ["O", 0.47, 0.974, 0.4763], ["O", 0.3455, 0.4171, 0.5798], ["Hf", 0.2864, 0.603, 0.5223], ["Hf", 0.6501, 0.9573, 0.1426], ["O", 0.8334, 0.0407, 0.5477]]}, "structure_after_r2scan": {"lattice_angstrom": [[10.921, -0.157, -0.057], [-0.157, 11.047, 0.1], [-0.057, 0.1, 11.269]], "sites_fractional": [["Hf", 0.9543, 0.8694, 0.1335], ["O", 0.5755, 0.6391, 0.3353], ["O", 0.0221, 0.014, 0.3879], ["Hf", 0.8623, 0.1151, 0.3734], ["O", 0.6723, 0.1204, 0.4132], ["O", 0.765, 0.3037, 0.7175], ["O", 0.9135, 0.8742, 0.7229], ["Sc", 0.7324, 0.2343, 0.0653], ["O", 0.5374, 0.079, 0.8893], ["O", 0.7437, 0.8332, 0.0317], ["O", 0.8241, 0.9498, 0.2466], ["O", 0.0596, 0.1478, 0.5708], ["O", 0.473, 0.9391, 0.7101], ["O", 0.5784, 0.1201, 0.1631], ["Hf", 0.627, 0.0273, 0.5657], ["Hf", 0.9913, 0.5163, 0.0161], ["Sc", 0.1132, 0.6647, 0.2296], ["O", 0.3832, 0.7855, 0.2794], ["Hf", 0.7302, 0.4637, 0.7941], ["Hf", 0.6026, 0.2086, 0.7863], ["O", 0.4765, 0.6233, 0.5259], ["Hf", 0.5258, 0.4363, 0.0173], ["Hf", 0.6167, 0.2742, 0.3156], ["O", 0.9063, 0.8137, 0.4974], ["O", 0.9405, 0.6337, 0.6473], ["O", 0.535, 0.1733, 0.62], ["O", 0.552, 0.3631, 0.4633], ["Hf", 0.0562, 0.335, 0.4966], ["O", 0.693, 0.5741, 0.6566], ["O", 0.977, 0.4703, 0.3933], ["O", 0.1287, 0.8415, 0.1866], ["O", 0.4334, 0.2806, 0.9893], ["Hf", 0.1697, 0.164, 0.7218], ["Hf", 0.4934, 0.7948, 0.4274], ["O", 0.6734, 0.3239, 0.9237], ["Sc", 0.7741, 0.789, 0.3547], ["O", 0.6636, 0.8377, 0.5332], ["O", 0.9063, 0.5045, 0.8479], ["O", 0.2378, 0.8469, 0.9524], ["Hf", 0.9782, 0.6344, 0.4686], ["Hf", 0.1302, 0.1059, 0.2567], ["O", 0.6141, 0.351, 0.1509], ["Hf", 0.5987, 0.7287, 0.9544], ["Hf", 0.8051, 0.944, 0.8728], ["Hf", 0.3344, 0.9508, 0.6044], ["Sc", 0.2377, 0.3942, 0.2459], ["O", 0.3408, 0.0359, 0.0353], ["Hf", 0.2697, 0.6612, 0.9148], ["O", 0.5047, 0.8743, 0.054], ["O", 0.1122, 0.512, 0.5614], ["Hf", 0.3029, 0.8811, 0.1404], ["Hf", 0.4255, 0.6136, 0.2191], ["Hf", 0.6293, 0.5308, 0.4744], ["O", 0.2643, 0.5829, 0.72], ["Hf", 0.0003, 0.9551, 0.5585], ["O", 0.0063, 0.2438, 0.3159], ["O", 0.0301, 0.3325, 0.6855], ["O", 0.615, 0.8677, 0.2946], ["O", 0.3902, 0.4449, 0.157], ["O", 0.9665, 0.9009, 0.9517], ["O", 0.7906, 0.2214, 0.2418], ["O", 0.2943, 0.1327, 0.5853], ["O", 0.2553, 0.0158, 0.7945], ["O", 0.868, 0.3894, 0.0828], ["O", 0.7348, 0.4268, 0.3419], ["O", 0.7646, 0.0643, 0.0063], ["O", 0.2792, 0.6724, 0.1047], ["O", 0.3916, 0.5226, 0.914], ["O", 0.3305, 0.7871, 0.5263], ["Hf", 0.0655, 0.5357, 0.7407], ["O", 0.7338, 0.0721, 0.742], ["O", 0.7048, 0.7984, 0.8047], ["O", 0.0245, 0.0425, 0.1379], ["O", 0.3019, 0.5413, 0.347], ["O", 0.078, 0.4781, 0.1811], ["O", 0.5388, 0.3847, 0.7553], ["O", 0.784, 0.6366, 0.4638], ["O", 0.9292, 0.7224, 0.2815], ["O", 0.4299, 0.2379, 0.3149], ["O", 0.2212, 0.2383, 0.1614], ["O", 0.0051, 0.0848, 0.7813], ["O", 0.4356, 0.7581, 0.8718], ["O", 0.1089, 0.7118, 0.8138], ["O", 0.1402, 0.6902, 0.4115], ["Hf", 0.3953, 0.1788, 0.1279], ["Hf", 0.7865, 0.7441, 0.6436], ["O", 0.1487, 0.9001, 0.64], ["O", 0.2159, 0.2999, 0.4112], ["O", 0.6483, 0.5599, 0.9137], ["O", 0.2895, 0.0224, 0.252], ["Hf", 0.8911, 0.3832, 0.2597], ["O", 0.5483, 0.62, 0.0918], ["Hf", 0.3659, 0.4315, 0.7604], ["Hf", 0.3876, 0.2676, 0.4914], ["Hf", 0.8872, 0.1881, 0.6664], ["Hf", 0.0975, 0.8886, 0.8264], ["O", 0.9925, 0.6809, 0.0691], ["O", 0.8767, 0.2627, 0.4956], ["O", 0.1395, 0.5083, 0.9159], ["O", 0.2587, 0.2951, 0.796], ["Hf", 0.411, 0.9497, 0.8871], ["O", 0.4699, 0.9742, 0.478], ["O", 0.3429, 0.4162, 0.5778], ["Hf", 0.2847, 0.6025, 0.5191], ["Hf", 0.6524, 0.9576, 0.1425], ["O", 0.834, 0.0412, 0.5484]]}, "run_times": ["r²SCAN and HSE06 on the channel's crystal in our DFT code (8 atoms): 15 s on 16 vCPUs (AMD EPYC).", "melt, quench and vibrations of the glass with PET-MAD, 6 runs (106 atoms): 2,211 to 2,326 s each on 4 vCPUs (AMD EPYC).", "r²SCAN relaxation of the glass in our DFT code, 6 runs (106 atoms): 157 to 809 s each on 16 vCPUs (AMD EPYC, Intel Xeon).", "levels of the glass in our DFT code, once with HSE06 and twice with dielectric-dependent PBE0, 6 runs (106 atoms): 526 to 819 s each on 16 vCPUs (AMD EPYC, Intel Xeon).", "melt and quench of the insulator on the channel with PET-MAD, 10 runs (218 atoms): 744 to 1,340 s each on 16 vCPUs (AMD EPYC, Intel Xeon).", "r²SCAN relaxation of the stack in our DFT code, 10 runs (218 atoms): 202 to 871 s each on 16 vCPUs (AMD EPYC, Intel Xeon)."]}